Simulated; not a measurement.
{"formula": "Na2MgTeS4", "space_group": "Imma", "property": "orbital make-up of the electronic states", "method": {"name": "r²SCAN, with Löwdin's projections of the states", "program": "our DFT code", "known_error": "In our tests on 61 crystals, our DFT code and VASP agreed within 0.05 eV on a centre and 1 point on a share nine times in ten, but another choice of orbitals often changes a share by 10 to 60% of itself, and typically moves a centre by 0.1 eV, or by 0.3 for an early metal's d and 0.7 for a metal's p."}, "notes": ["Our DFT code projects the states on free atoms' orbitals, made orthogonal by Löwdin's method, and our own script averages over energy, so counts and shares are approximate.", "A shell's centre is the mean energy of the middle 80% of its filled states, over all its element's atoms, and its marks are the means around their 10% and 90% points. Its count includes its share of the bonds, so a formally empty shell has one too.", "Energies are from the valence-band top, and states are counted down to −17 eV. A shell may have gaps between its marks, so its centre is a mean and needn't be a level. Weight in a distant band can pull a mark far out, and the centre too.", "The shares of the highest filled and the lowest empty state are means over any states that are degenerate with them. Those within 0.3 eV can differ, since a flatter band nearby can outweigh that state.", "The rest of the states lies in shells that aren't named, such as most elements' outer s, or in no orbital, as between the atoms. Most metals' empty p shells aren't projected on, so their neighbours' counts and shares take in part of that weight.", "These states are calculated without spin–orbit coupling, which would split Te 5p."], "caution": "The crystal's structure or ground state is in some doubt; see the notes after the results.", "values": {"filled_shells": {"Te 5s": {"electrons_per_atom": 2.0, "centre_eV": -11.24, "lower_mark_eV": -14.8, "upper_mark_eV": -1.8}, "Te 5p": {"electrons_per_atom": 2.9, "centre_eV": null, "lower_mark_eV": null, "upper_mark_eV": -3.6}, "S 3p": {"electrons_per_atom": 5.0, "centre_eV": -2.22, "lower_mark_eV": -4.8, "upper_mark_eV": -0.7}}, "shares_within_0.3_eV_of_the_valence_band_top_percent": {"S 3p": 84, "Te 5s": 13, "the rest": 2}, "shares_within_0.3_eV_of_the_conduction_band_bottom_percent": {"Te 5p": 50, "S 3p": 29, "the rest": 21}, "shares_of_the_highest_filled_state_percent": {"S 3p": 85, "Te 5s": 13, "the rest": 1}, "shares_of_the_lowest_empty_state_percent": {"Te 5p": 52, "S 3p": 21, "the rest": 27}}, "structure": {"cell": {"a": 7.773, "b": 7.804, "c": 11.004}, "sites": [["Na", "4a", 0, 0, 0], ["Na", "4c", 0.25, 0.25, 0.25], ["Mg", "4b", 0, 0, 0.5], ["Te", "4d", 0.25, 0.25, 0.75], ["S", "8h", 0, 0.0128, 0.7418], ["S", "8i", 0.2297, 0.25, 0.5088]], "relaxed_in": "r²SCAN", "starting_structure": "a calculated one from the Alexandria database"}, "ground_state": {"method": "r²SCAN", "program": "our DFT code", "energy_above_hull_meV_per_atom": 74, "magnetic_order": "none"}, "notes_on_the_results": {"notes": ["Part of Te 5p lies far down, among the s bands, which pull its lower mark down to −12.3 eV, and can pull its centre too, which comes out at −5.47 eV, so neither is given as a value.", "The remaining notes are on the crystal's structure and ground state.", "Without spin–orbit coupling, a narrow gap in r²SCAN of a compound of Sb, Te, Hg or Tl can be too wide as well as too narrow."]}, "run_times": {"this_property": ["Our DFT code, r²SCAN single point with density of states (16 atoms, 5×5×5 k-mesh, 9×9×9 k-mesh for the density of states): 38 s on 16 vCPUs (Intel Xeon)."]}}